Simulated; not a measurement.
{"formula": "K6Co2O7", "space_group": "P2_1/c", "property": "electric field gradients and quadrupole couplings", "method": {"name": "r²SCAN+U (U = 2.3 eV on Co)", "program": "dft", "known_error": "In our tests on 74 crystals, none a known magnet or with a U, 83 quadrupole couplings lay typically 10% from the measured ones, but small ones can be far off, and in four salts with nearly degenerate d orbitals Fe's Mössbauer splittings were mostly 1.6 to 3 times too large."}, "notes": ["The gradients are for atoms at rest. Vzz is the tensor's principal value of largest size. A coupling is the size of eQVzz/h, for the isotope's tabulated quadrupole moment Q (Stone, IAEA, INDC(NDS)-0833, 2021). A site's number counts its element's sites in the structure's order.", "The gradients are those of the magnetic state, whose order, uneven filling of the orbitals or slight distortion can give a site a gradient or an asymmetry that the structure's symmetry forbids. Where it makes a site's atoms differ, the largest is given. An NQR line leaves out the hyperfine field of that order, which would split it.", "The remaining notes are on the crystal's structure and ground state.", "In our tests on oxides, the gap in r²SCAN with a U missed measured ones by 0.5 eV on average, and was about as often too wide as too narrow.", "r²SCAN+U can choose the wrong magnetic order, or give one to a crystal that really has none."], "caution": "Some of these results are doubtful; see the notes after them.", "structure": {"cell": {"a": 6.551, "b": 9.07, "c": 11.023, "beta": 124.07}, "sites": [["K", "4e", 0.0808, 0.204, 0.2134], ["K", "4e", 0.3046, 0.5259, 0.0591], ["K", "4e", 0.4385, 0.1513, 0.0703], ["Co", "4e", 0.1883, 0.6428, 0.6357], ["O", "2a", 0, 0, 0], ["O", "4e", 0.0041, 0.1987, 0.4303], ["O", "4e", 0.2508, 0.5922, 0.8087], ["O", "4e", 0.4658, 0.6655, 0.6428]], "relaxed_in": "r²SCAN+U (U = 2.3 eV on Co)", "starting_structure": "a calculated one from the Materials Project"}, "values": {"sites": {"K1": {"Vzz_1e21_V_per_m2": 1.75, "asymmetry": 0.86, "isotope": "39K", "quadrupole_coupling_size_MHz": 2.55, "highest_NQR_line_MHz": 1.42}, "K2": {"Vzz_1e21_V_per_m2": -1.86, "asymmetry": 0.63, "isotope": "39K", "quadrupole_coupling_size_MHz": 2.72, "highest_NQR_line_MHz": 1.45}, "K3": {"Vzz_1e21_V_per_m2": -1.81, "asymmetry": 0.54, "isotope": "39K", "quadrupole_coupling_size_MHz": 2.64, "highest_NQR_line_MHz": 1.38}, "Co": {"Vzz_1e21_V_per_m2": 6.87, "asymmetry": 0.02, "Vzz_axis": "towards a neighbouring O", "isotope": "59Co", "quadrupole_coupling_size_MHz": 69.8, "highest_NQR_line_MHz": 14.9}, "O1": {"Vzz_1e21_V_per_m2": 9.14, "asymmetry": 0.03, "isotope": "17O", "quadrupole_coupling_size_MHz": 5.66, "highest_NQR_line_MHz": 1.7}, "O2": {"Vzz_1e21_V_per_m2": 3.17, "asymmetry": 1.0, "isotope": "17O", "quadrupole_coupling_size_MHz": 1.96, "highest_NQR_line_MHz": 0.519}, "O3": {"Vzz_1e21_V_per_m2": -3.2, "asymmetry": 0.82, "isotope": "17O", "quadrupole_coupling_size_MHz": 1.98, "highest_NQR_line_MHz": 0.541}, "O4": {"Vzz_1e21_V_per_m2": 2.68, "asymmetry": 0.83, "isotope": "17O", "quadrupole_coupling_size_MHz": 1.66, "highest_NQR_line_MHz": 0.451}}}, "ground_state": {"method": "r²SCAN+U", "program": "dft", "energy_above_hull_meV_per_atom": 0, "magnetic_order": "antiferromagnetic"}, "notes_on_the_results": {"notes": ["Among the atoms of Co, Vzz lies along 2 different directions.", "By Löwdin's projections, Co's d orbitals hold 6.93 electrons, and dxy + dx²−y² − (dxz + dyz)/2 − dz² is +0.07, with z along the axis of Vzz. These counts move charge from anions to cations, so they compare only between sites with like neighbours, and to about 0.03 electron. A positive imbalance makes Vzz more positive, but uneven p orbitals, which aren't counted, often outweigh it.", "Where the asymmetry is near 1, Vzz's sign and axis say little."]}, "run_times": {"this_property": ["r²SCAN+U single point with electric field gradients (30 atoms, 72 k-points, spin-polarised): 89 s on 16 vCPUs (AMD EPYC).", "r²SCAN+U single point (30 atoms, 72 k-points, spin-polarised): 1.8 min on 16 vCPUs (AMD EPYC).", "Together these used 53 vCPU-minutes."]}}